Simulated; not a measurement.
{"formula": "CoPd", "space_group": "Cmmm", "property": "magnetocrystalline anisotropy and orbital moments", "method": {"name": "r²SCAN with spin–orbit coupling, in the projected form, by second variation, summed by tetrahedra", "program": "dft", "known_error": "On 20 ferromagnetic metals in our tests, given their measured structures and orders, it had the measured easy direction for 16 and the anisotropy constant within a factor of two for 10, but another order can reverse its sign. r²SCAN has no unique form for spins that can tilt. On 60 random magnets with small cells, in the DFT code but with smearing, older PAW data and coarser k-meshes, the spin–orbit part in its multicollinear form, which we trust less, differed from the projected form's by a median of 21%, and had the other sign for 6. In the projected form, second variation came within 10% of self-consistent runs for 56 of the 58 of those that had both."}, "notes": ["The anisotropy field is 2K/M, the magnetic hardness is √(K/μ₀M²), and the bound on the energy product is for a coercivity as large as that field.", "The anisotropy is for 0 K, and includes the dipolar energy. We haven't tested the orbital moments against measurements.", "The remaining notes are on the crystal's structure and ground state.", "r²SCAN puts the magnetic metals Cr, Fe and Co too low in energy beside many of their compounds, so one that has been made can seem unstable, most of all where that element is among its competing phases.", "r²SCAN can give a metal moments that are too large, or that the real one lacks, and can choose the wrong order."], "caution": "Some of these results are doubtful; see the notes after them.", "values": {"anisotropy_constant_MJ_per_m3": 0.26, "anisotropy_energy_meV_per_magnetic_atom": 0.043, "easy_axis": "b", "hard_axis": "c", "direction_is_clear_of_the_k_point_error": true, "anisotropy_field_T": 0.6, "magnetic_hardness_parameter": 0.53, "bound_on_the_energy_product_kJ_per_m3": 230, "spin_magnetisation_T": 1.08, "orbital_moments_μB": {"spins along b": {"Co": 0.103, "Pd": 0.035}, "spins along a": {"Co": 0.086, "Pd": 0.033}}}, "measured": ["Measured on PdCo (Fm-3m): saturation moment per atom 1.16 μB (extrapolated to 0 K and infinite field, magnetic induction).", "Measured on CoPd (alloy, Fm-3m): saturation moment per atom 1.165 μB (magnetic induction)."], "structure": {"cell": {"a": 5.716, "b": 6.863, "c": 2.693}, "sites": [["Co", "4g", 0.1984, 0, 0], ["Pd", "4j", 0, 0.2922, 0.5]], "relaxed_in": "r²SCAN", "starting_structure": "a calculated one from the Alexandria database"}, "ground_state": {"method": "r²SCAN", "program": "dft", "energy_above_hull_meV_per_atom": 75, "magnetic_order": "ferromagnetic"}, "notes_on_the_results": {"notes": ["Spin–orbit coupling is added to the collinear state by second variation. In r²SCAN the spin moments within atomic spheres are Co 2.19, Pd 0.35 μB. The magnetic atoms are taken to be those of Co.", "The easiest direction is b. Spins along a cost 0.043 meV per magnetic atom more, and along c, the hardest, 0.234. The barrier between the first two is K = 0.258 MJ/m³, to within about 0.104 from the k-points and how they are summed.", "In meV per magnetic atom, the energy along a less that along b is made of +0.098 from spin–orbit coupling in second variation with smearing, −0.034 from removing the smearing and −0.021 from the dipolar fields between the atoms (without a sample's shape). Half the change in each element's spin–orbit energy is Co +0.293, Pd −0.188. That splits what two elements cause together equally between them, and would add up to the first part if second order were exact.", "Orbital moments are means over a site's atoms, projected on orthogonalised (Löwdin) atomic orbitals, in second variation, and positive where parallel to the atom's spin.", "The elements' parts nearly cancel, so second variation may be far off a self-consistent result.", "The dipolar part is summed over the spin density of the run without spin–orbit coupling. It leaves out each atom's field on itself, taking an atom to be all the points that lie nearest to it. With touching spheres as the atoms, it would be −0.020 meV per magnetic atom, in place of −0.021.", "In its projected form, r²SCAN sees the spin density only along the direction that is being tested, so a tilt of the spins away from that direction has no exchange field.", "By the DFT code's own check, the state without spin–orbit coupling may be unstable. No lower one was sought, and it could have another anisotropy.", "The finest k-mesh has 18,522 points. The directions' energies are summed on it by tetrahedra, which have no smearing but converge more slowly with the k-mesh. The density, the spin and orbital moments and the elements' shares have a Gaussian smearing of 0.1 eV. The PAW data and the cutoff, of 561 eV, are the defaults of the DFT code."]}, "run_times": {"this_property": ["r²SCAN single point (4 atoms, 686 k-points, spin-polarised): 23 s on 4 vCPUs (Intel Xeon).", "NumPy and SciPy, dipolar sum over the spin density: 2 s on 4 vCPUs (Intel Xeon).", "r²SCAN single point with force-theorem magnetic anisotropy, continued from the converged state, 2 runs (4 atoms, 686 k-points, spin-polarised): 2.2 min (5,488-point k-mesh for the non-self-consistent bands) and 5.0 min (18,522-point k-mesh for the non-self-consistent bands) on 4 vCPUs (Intel Xeon).", "Together these used 30 vCPU-minutes."]}}